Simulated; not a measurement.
{"step": "Al(CH3O)(CH3)* → Al(CH3O)* + CH3*", "face": "D0₂₃-ZrAl₃(110)", "about": "Part of a network of reactions for the thermal atomic layer deposition of ZrAl3 on itself. The slab was cut from the crystal at rev-vdW-DF2's lattice (a = 4.007, c = 17.296 Å), and is 8.6 Å thick, with its lowest 57% of atoms held and Al outermost. In rev-vdW-DF2 it had the lowest surface energy of 26 endings of 5 low-index faces that aren't polar, each in its smallest cell, at chemical potentials midway between those of the film's equilibria with its two neighbouring solids. In rev-vdW-DF2's tests of this slab with Cl, CO and an adatom, a finer k-mesh than the energies' moved an energy of adsorption by up to 0.03 eV (1.9%), a wider cell (where the site was the same) by 0.01 eV (0.7%), and more held layers by 0.05 eV (3.6%), where the percentages are of those energies' mean size. The film is taken to be this form of the crystal, though it may grow in another, or be amorphous.", "method": "Plane-wave PAW DFT in our DFT code. rev-vdW-DF2 made the structures and vibrations, from starts that learned potentials proposed, and r²SCAN+rVV10, optB88-vdW and RPBE are single points on those structures. optB88-vdW is close kin to rev-vdW-DF2, so their agreement shows little, and RPBE has no dispersion, so it binds large fragments too weakly. A star marks what is adsorbed. Each fragment is alone in its cell on a clean face, where a film that grows is crowded and rough. Energies are electronic, with no zero-point energy unless they say so. The slab is Al66Zr18, with its lowest 48 atoms held, in a cell of 1.47 nm² by 27.5 Å, with a dipole correction. Its k-mesh is 2×2 shifted for structures and 3×3 shifted for energies, which are extrapolated from a Gaussian smearing of 0.2 eV. Each energy had a search for lower electronic states. rev-vdW-DF2's also tested for a magnet, and the other methods have spin only where it found one. Wavenumbers are with the slab held still, so by the reduced mass the stretch of a bond to one of its atoms is too low, by up to about half where that atom is much the lighter. Reactants and products are each at their lowest found, and apart, from runs that aren't among those timed here. Atoms count as bonded within 1.22 times the sum of their covalent radii plus 0.1 Å, and hollows of different stacking aren't told apart.", "search": "The learned potential PET-MAD began 18 scans and 40 guesses with the bonds half made, and refined the lowest, which it also tried at 24 other places. Another learned potential climbed from 32 copies of the lowest tops. DFT tried 3 of the lowest paths, and a lower one may exist. Moves between sites and conformers are taken to be faster than the step. One calculator jumped between all these structures, which is the likely cause of any warning on its trajectory's energy.", "known_errors": ["Against 15 barriers of small molecules on Ru, Rh, Ir and NiAl, derived from measurements (three are those of functionals that match molecular beams, one of them RPBE), the mean absolute error was 0.41 eV (46% of the mean size) in rev-vdW-DF2, 0.50 (55%) in r²SCAN+rVV10, 0.35 (39%) in optB88-vdW and 0.16 (18%) in RPBE. On average rev-vdW-DF2 put the 7 from the gas 0.56 eV (77%) too low, the 5 splittings on the surface 0.29 eV (31%) too low and the 3 recombinations 0.28 eV (22%) too high. In rev-vdW-DF2, 29 differences between them of over 0.2 eV (0.87 on average) were 58% off, and 86% had the right sign. So rev-vdW-DF2 missed our pass mark (0.2 eV and 25%, with differences under 50% off and 85% right in sign). RPBE met it. Trends between faces are barely tested. No measured case had a halogen, a precursor or a large ligand, or was on Mo or a silicide.", "In all 26 whole reactions that were checked against tabulated enthalpies (of metal halides, carbonyls and RuO₄), all four methods put the way from the gaseous precursor to the film too far uphill, by a mean 1.6 to 1.9 eV a molecule (47% to 57% of the mean size). Their spread doesn't show this error, and how it's shared among the steps is unknown.", "A random 162 steps were searched again on PET-MAD alone, about three times as hard and from another seed. In rev-vdW-DF2 its top was over 0.1 eV lower (about 14% of a typical barrier) in 24, and that much higher in 11. Only 10 of the lower ones were converged saddles that lead to the products, and those were at most 0.5 eV lower.", "As a test of the program alone, VASP made r²SCAN+rVV10 single points on the same structures for 1099 steps of smaller fragments without spin. Its barriers differed from our DFT code's by a mean 0.004 eV (0.6% of their mean size), and by at most 0.03."], "outcome": "The top is a saddle that was converged on DFT's forces, with a negative curvature along its mode. DFT relaxations from its two sides gave the structures before and after it. Those could stop at 0.05 eV/Å, so either may be a shelf and no true minimum.", "top_above_the_reactants_eV": {"rev-vdW-DF2": 0.92, "r²SCAN+rVV10": 0.94, "optB88-vdW": 0.95, "RPBE": 0.84, "range": "0.11 eV, 12% of their mean size (0.03 eV without RPBE)"}, "reaction_energy_eV": {"rev-vdW-DF2": 0.77, "r²SCAN+rVV10": 0.82, "optB88-vdW": 0.78, "RPBE": 0.78, "range": "0.05 eV, 6% of their mean size (0.05 eV without RPBE)", "signs": "agree"}, "rates": {"about": "By transition-state theory, at kT/h over the highest in free energy of the top and the two sides, with no tunnelling, diffusion or count of equivalent paths. Where two fragments meet, a constant is per site, and is to be multiplied by both coverages. The adsorbate's atoms vibrate harmonically on a rigid slab, with imaginary modes and those under 50 cm⁻¹ raised to that, which understates the entropy of what is loosely bound.", "°C": [200, 300, 400], "forward": {"rev-vdW-DF2_zero_point_change_to_the_top_eV": -0.03, "rev-vdW-DF2_prefactor_over_the_top_at_300_°C_per_s": "5.8e+12", "log10_rate_constant_per_s": {"rev-vdW-DF2": [3.3, 5.0, 6.2], "r²SCAN+rVV10": [3.0, 4.8, 6.0], "optB88-vdW": [3.0, 4.7, 5.9], "RPBE": [4.1, 5.7, 6.8], "range": [1.1, 1.0, 0.9], "range_without_RPBE": [0.3, 0.3, 0.3]}}, "backward": {"rev-vdW-DF2_zero_point_change_to_the_top_eV": -0.02, "rev-vdW-DF2_prefactor_over_the_top_at_300_°C_per_s": "6.6e+12", "log10_rate_constant_per_s": {"rev-vdW-DF2": [11.4, 11.7, 11.9], "r²SCAN+rVV10": [11.6, 11.9, 12.0], "optB88-vdW": [11.2, 11.5, 11.7], "RPBE": [12.3, 12.4, 12.5], "range": [1.1, 0.9, 0.8], "range_without_RPBE": [0.4, 0.4, 0.3]}}}, "in_rev-vdW-DF2": {"apart": {"Al(CH3O)(CH3)*": "Al to 4 Al and 1 Zr; O to 1 Al", "Al(CH3O)*": "Al to 4 Al and 1 Zr; O to 1 Al", "CH3*": "C to 1 Al"}, "along_the_path": {"before": {"eV_against_the_top_on_the_structures_mesh": -0.02, "parting_Al1–C2_Å": 2.23, "bonded": "Al to 3 Al and 1 Zr; C to 1 Al"}, "top": {"eV_against_the_top_on_the_structures_mesh": 0.0, "parting_Al1–C2_Å": 2.58, "bonded": "Al to 3 Al and 1 Zr; C to 1 Al"}, "after": {"eV_against_the_top_on_the_structures_mesh": -0.04, "parting_Al1–C2_Å": 3.29, "bonded": "Al to 4 Al and 1 Zr; C to 1 Al"}}, "at_the_top": {"bonds_to_the_slab_Å": {"Al1–Zr(s)": [2.7], "Al1–Al(s)": [2.71, 2.97, 3.01], "C2–Al(s)": [2.07]}, "own_bonds_Å": {"Al1–O10": 1.71, "C6–O10": 1.41}, "bader_charge_e": -0.75, "bader_charges_e": {"Al1": 0.85, "C2": -0.8, "C6": 0.54, "O10": -1.37}, "work_function_eV": {"clean": 4.21, "with_it": 4.14}, "d_band_centre_of_the_bonded_atoms_when_clean_eV": 1.24, "largest_move_of_a_slab_atom_Å": 0.23, "wavenumbers_cm-1": "63i 38 69 86 95 99 131 148 152 204 231 414 554 645 693 1092 1141 1161 1187 1384 1398 1430 1434 1448 2843 2897 2934 2959 2969 2989", "structure_Å": "Al1 0.00 0.00 1.22; C2 -0.38 2.33 2.24; H3 0.66 2.29 2.60; H4 -0.75 3.35 2.48; H5 -0.99 1.66 2.87; C6 0.70 -1.81 3.32; H7 -0.15 -2.38 3.71; H8 1.20 -2.43 2.54; H9 1.42 -1.65 4.13; O10 0.26 -0.56 2.81; Zr(s) -0.15 -0.12 -1.47; Al(s) -0.71 2.40 0.20; Al(s) -2.69 0.34 0.00; Al(s) 2.50 -0.67 -0.32"}}, "run_times": ["a search for a fragment's poses with the learned potential PET-MAD (94 atoms): 959 s on 16 vCPUs (Intel Xeon).", "a search for a step's saddles with the learned potential PET-MAD (94 atoms): 1,511 s on 16 vCPUs (AMD EPYC).", "rev-vdW-DF2 search for a saddle and its ends in our DFT code, with the learned potential PET-MAD choosing the steps, 2 runs (94 atoms): 513 to 621 s each on 16 vCPUs (AMD EPYC).", "rev-vdW-DF2 relaxation of a slab in our DFT code (84 atoms): 34 s on 16 vCPUs (Intel Xeon).", "rev-vdW-DF2 single point on a slab in our DFT code, with a search for lower electronic states, 3 runs (84 to 94 atoms): 20 to 343 s each on 16 vCPUs (AMD EPYC, Intel Xeon).", "r²SCAN+rVV10 single point on a slab in our DFT code, with a search for lower electronic states, 2 runs (84 to 94 atoms): 112 to 245 s each on 16 vCPUs (AMD EPYC, Intel Xeon).", "optB88-vdW single point on a slab in our DFT code, with a search for lower electronic states, 2 runs (84 to 94 atoms): 59 to 71 s each on 16 vCPUs (AMD EPYC).", "RPBE single point on a slab in our DFT code, with a search for lower electronic states, 2 runs (84 to 94 atoms): 30 s each on 16 vCPUs (AMD EPYC).", "searches for saddles and their ends with a learned potential, and not DFT (94 atoms): 23 s on one shared H100.", "rev-vdW-DF2 force constants of an adsorbate by finite differences in our DFT code, 2 runs (94 atoms): 415 to 561 s each on 16 vCPUs (AMD EPYC, Intel Xeon)."]}